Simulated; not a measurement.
{"formula": "K2Sc2ZrSe6", "space_group": "C2/m", "property": "effective masses", "method": {"name": "r²SCAN+rVV10 without spin–orbit coupling or phonons, as the bare bands' conductivity masses, averaged over each edge's carriers at 300 K", "program": "The DFT code and BoltzTraP2 26.3.1", "known_error": "In our tests against HSE06 with spin–orbit coupling, r²SCAN's mean masses were 8% off for the electrons of 12 semiconductors and 13% off for the holes of nine, which were mostly too light."}, "notes": ["A carrier's mass is the harmonic mean over directions.", "The distance to the next band is the least at one k-point, among the states within 0.1 eV of the edge.", "Spin–orbit coupling splits a degenerate valence top, and can make the holes' density-of-states mass lighter.", "Coordinates of k are in the reciprocal axes of the conventional cell.", "The remaining notes are on the crystal's structure and ground state.", "The gap in r²SCAN+rVV10 is typically 20 to 30% too narrow, by our tests."], "structure": {"cell": {"a": 6.739, "b": 11.662, "c": 8.027, "beta": 106.33}, "sites": [["K", "4g", 0, 0.1669, 0], ["Sc", "4h", 0, 0.3328, 0.5], ["Zr", "2c", 0, 0, 0.5], ["Se", "4i", 0.2675, 0, 0.3036], ["Se", "8j", 0.2329, 0.1648, 0.697]], "relaxed_in": "r²SCAN+rVV10", "starting_structure": "a calculated one from the Alexandria database"}, "values": {"electron_mass_mₑ": 0.75, "electron_masses_by_direction_mₑ": {"along b": 0.56, "along a": 0.58, "normal to the ab plane": 1.9}, "electron_density_of_states_mass_mₑ": 2.1, "effective_density_of_conduction_states_at_300_K_per_cm3": 7.5e+19, "conduction_bottom_at": "zone-boundary point k = (0, 1, 0)", "distance_to_the_next_conduction_band_eV": 0.23, "hole_mass_mₑ": 0.54, "hole_masses_by_direction_mₑ": {"along a": 0.36, "along b": 0.37, "normal to the ab plane": 11}, "hole_density_of_states_mass_mₑ": 1.5, "effective_density_of_valence_states_at_300_K_per_cm3": 4.5e+19, "valence_top_at": "Γ", "distance_to_the_next_valence_band_eV": 0.0}, "ground_state": {"method": "r²SCAN+rVV10", "program": "dft", "energy_above_hull_meV_per_atom": 0, "magnetic_order": "none"}, "notes_on_the_results": {"notes": ["Two bands meet at the valence top, to within 5 meV."]}, "run_times": {"this_property": ["r²SCAN+rVV10 single point with band energies, 6 runs (11 atoms, 30 k-points): from 10 s (bands at 55 k-points) to 44 s (bands at 320 k-points) on 16 vCPUs, summing to 2.6 min.", "BoltzTraP2, band interpolation and Boltzmann transport (11 atoms, 5 bands, 610 irreducible k-points): 31 s on 4 vCPUs (AMD EPYC).", "Together these used 43 vCPU-minutes."]}}